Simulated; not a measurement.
{"formula": "AgS2", "space_group": "Cc", "property": "spin–orbit splittings at the band edges", "method": {"name": "r²SCAN with spin–orbit coupling", "program": "dft", "known_error": "In our tests on 11 semiconductors with no atom heavier than tellurium, r²SCAN's split-off energies were typically 5% under the measured ones (in Carrier and Wei, arXiv:cond-mat/0403409), while its gaps are usually too narrow, and its spin splittings have had only one test against measurement (Sakano et al., arXiv:1205.3005)."}, "notes": ["The bands, and so the gap, were made self-consistent with spin–orbit coupling, with no atom moved.", "Coordinates of k are in the reciprocal axes of the conventional cell.", "The remaining notes are on the crystal's structure and ground state.", "r²SCAN puts Cu's and Ag's filled d levels too high, so such a compound's gap is typically 0.6 to 1.1 eV too narrow, and can close."], "caution": "The crystal's structure or ground state is in some doubt; see the notes after the results.", "values": {"r²SCAN_gap_without_the_coupling_eV": 1.82, "r²SCAN_gap_with_the_coupling_eV": 1.8, "valence_top_at": "near k = (0.32, 0.97, −0.47)", "conduction_bottom_at": "Γ", "valence_spin_splitting_meV": 33, "conduction_spin_splitting_meV": 0, "conduction_spin_splitting_coefficient_α_eV_Å": "under 0.05"}, "structure": {"cell": {"a": 6.387, "b": 11.119, "c": 7.864, "beta": 111.32}, "sites": [["Ag", "4a", 0, 0.0403, 0], ["Ag", "4a", 0.0348, 0.3029, 0.548], ["S", "4a", 0.0312, 0.3655, 0.0825], ["S", "4a", 0.3825, 0.3811, 0.1823], ["S", "4a", 0.4258, 0.0135, 0.1821], ["S", "4a", 0.4682, 0.2767, 0.7259]], "relaxed_in": "r²SCAN", "starting_structure": "a calculated one from the Open Quantum Materials Database"}, "ground_state": {"method": "r²SCAN", "program": "dft", "energy_above_hull_meV_per_atom": 75, "magnetic_order": "none"}, "notes_on_the_results": {"notes": ["Without the coupling, neither edge is a threefold level that lies clear of the other bands, so no split-off energy is given.", "Spins at the valence edge: the band's two branches lie 33 meV apart, with their spins roughly along [0 1 0]. The edge is a valley away from the k-points at which time reversal makes them meet, so it has no linear coefficient. Of such points the band comes nearest to the edge at Γ, 45 meV lower, near which its branches part by 2αk, with α of 0.07 eV Å along [2 0 3], under 0.05 along [0 1 0], and next to nothing at right angles to both.", "Spins at the conduction edge: the band's two branches lie within 1 meV of each other. Near Γ they have no splitting that is linear in k, or one with a coefficient under 0.05 eV Å. The fit gives about 0.016, which is too small to be resolved here.", "The remaining notes are on the crystal's structure and ground state.", "The crystal lies 75 meV per atom above another structure of this formula, one built by analogy in space group Pa-3."]}, "run_times": {"this_property": ["r²SCAN+SOC single point with band energies (12 atoms, 40 k-points, with a search for the band edges over many further k-points): 46 s on 16 vCPUs (AMD EPYC)."]}}